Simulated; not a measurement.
{"formula": "C6H12PON3", "space_group": "R3m", "property": "band gap", "method": {"name": "HSE06, without phonons or spin–orbit coupling, but for the values that name the coupling", "program": "dft", "known_error": "In our tests on crystals of molecules or rare-gas atoms, HSE06's gap was 2 to 4.6 eV narrower than our G₀W₀'s and 3.8 narrower than one measured band gap, though 0.3 above one edge of absorption."}, "notes": ["HSE06's band edges were sought on its k-mesh, at points where the ground state's bands lie at or near their edges, and where its own levels pointed to a narrower gap. So a place that symmetry doesn't fix is usually taken from those bands, and is only rough.", "Coordinates of k are in the reciprocal axes of the conventional cell."], "structure": {"cell": {"a": 9.167, "c": 7.276}, "sites": [["C", "9b", 0.0866, 0.9134, 0], ["C", "9b", 0.2315, 0.7685, 0.4043], ["H", "9b", 0.0856, 0.9144, 0.1501], ["H", "9b", 0.1516, 0.8484, 0.9501], ["H", "18c", 0.0989, 0.3922, 0.364], ["P", "3a", 0, 0, 0.6214], ["O", "3a", 0, 0, 0.4158], ["N", "9b", 0.2438, 0.7562, 0.6055]], "relaxed_in": "r²SCAN+rVV10", "starting_structure": "a measured one from the Crystallography Open Database"}, "values": {"band_gap_eV": 5.44, "gap_type": "indirect", "valence_top_at": "zone-boundary point k = (0, 1, 0.5)", "conduction_bottom_at": "near k = (0, 1, 0.05)", "least_direct_gap_eV": 5.59, "least_direct_gap_at": "near k = (0, 1, 0.15)", "band_gap_with_spin_orbit_eV": 5.44}, "ground_state": {"method": "r²SCAN+rVV10", "program": "dft", "energy_above_hull_meV_per_atom": 225, "band_gap_eV": 4.35, "magnetic_order": "none"}, "notes_on_the_results": {"notes": ["Spin–orbit coupling doesn't change the gap in r²SCAN on this structure, and so is taken not to change HSE06's."]}, "run_times": {"this_property": ["HSE06 single point with band energies (23 atoms, 28 k-points, bands at 4 k-points): 27 s on 16 vCPUs (Intel Xeon).", "r²SCAN single point, 2 runs (23 atoms): 15 s (4×4×4 k-mesh) and 29 s (208 k-points) on 4 vCPUs (Intel Xeon).", "r²SCAN single point with band energies, 2 runs (23 atoms, 4×4×4 k-mesh): 4 s (bands at 48 k-points) and 8 s (bands at 64 k-points) on 16 vCPUs.", "r²SCAN single point with band energies (23 atoms, 4×4×4 k-mesh, bands at 18 k-points): 10 s on 4 vCPUs (Intel Xeon).", "r²SCAN+SOC single point with band energies (23 atoms, 4×4×4 k-mesh, with a search for the band edges over many further k-points): 26 s on 16 vCPUs (Intel Xeon).", "Together these used 21 vCPU-minutes.", "Of these, the runs added for a study of the band edges with spin–orbit coupling (methods run: r²SCAN, r²SCAN+SOC) used 14 vCPU-minutes.", "A calculation may also rest on runs that weren't added for it."]}}